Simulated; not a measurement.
{"material": "amorphous La₂Si₂O₇", "defect": "interstitial F", "method": "These results are calculated by density functional theory, in the hybrid HSE06 unless a key names another functional. The film is modelled by 6 periodic cells, with no surface, which were chosen from 8 for a low energy, a wide gap and few dangling bonds. First the learned potential PET-MAD-S 1.6 quenched them from the melt at about 70 K/ps, with springs to keep hot anions from pairing. r²SCAN then aged each by keeping whichever of over 100 local disturbances lowered it, and r²SCAN+rVV10 relaxed it to zero stress. Plain r²SCAN then relaxed its atoms once more. Each site is a random hollow of a cell. The film only relaxes about the defect, and isn't melted or annealed with it, so an impurity that was there during growth may be bonded otherwise. The search can move the defect by a bond or more, and to another place at each charge. Our plane-wave PAW DFT code relaxed each charge at fixed volume and spin, first in r²SCAN (500 eV) from distorted starts and from the neighbouring charges' structures, and then in HSE06 (450 eV) from the best of those, at Γ. Spin–orbit coupling and zero-point motion are left out. Charged cells have Kumagai and Oba's correction, and vertical levels that of Gake et al., both in our own code, with the film's dielectric constants from perturbation theory in r²SCAN, at Γ in one to three of its cells.", "known_error": "In our tests, mostly on vacancies, H and main-group guests in oxides and nitrides, a site's thermodynamic level in HSE06 moved by 0.05 eV in VASP at the same structures (root mean square), by 0.2 in a cell four times as large, and by 0.2 with 60% more starts, which moved a mean of six sites by 0.1. Most hardly moved, and a few by 1 eV or more. Those starts moved HSE06's vertical levels by 0.4 eV, and formation energies in both HSE06 and r²SCAN by 0.2, apart from two sites in Si₃N₄. Where we compared them, HSE06's gaps of such cells lay from about 1.5 eV under measured ones (SiO₂ and AlN) to about 1 over (Nb₂O₅), so whether a level near an edge is in a real film's gap isn't settled.", "check_against_measurements": "In HSE06, eleven vertical levels in amorphous oxides were 0.9 eV from measured absorption, photoemission and detrapping energies (root mean square), which misses our bar of 0.6, though an absorption also has the attraction that these leave out. The error in a change was 1.2 eV, against 2.1 for predicting none. HSE06's thermodynamic levels in two silicate glasses failed against redox potentials in melts: under 80% of pairs were in order, and changes were worse than predicting none. A melt compensates each charge and these cells don't, and the errors follow the defect's charge, by about 1 eV for each unit.", "definitions": "A level is the Fermi level at which two relaxed charges are equal in energy, whatever barrier lies between them. A vertical level keeps the atoms of its first charge, and has no attraction between electron and hole. Each method's edges are its own highest filled and lowest empty levels of the same cell with nothing added. They can be tail states, and they and the film's own traps can lie on the miscoordinated atoms that a fast quench leaves. U is the level at which a charge gains an electron less that at which it loses one. It is given only at sites where every carrier is on or beside the defect, so its mean needn't be the difference of the mean levels. A carrier counts as spread if under about half of it lies in a sphere of 15 atoms' volume. So small a cell can't hold a shallow, hydrogen-like state. A state with no unpaired electron is spin-restricted. Each method has its own state of each charge, which is the lowest that it found, except that one with a spread carrier has to be 0.7 eV lower to count, and one with a carrier trapped elsewhere 0.5 eV. Charges that weren't tried can be lower, as the film itself can trap further carriers. A bond is any contact within 0.45 Å of the covalent radii's sum that no third atom bridges at over 80°. Formation energies have the Fermi level at the method's own valence edge, and exchange atoms with F₂ molecules. They leave out what the glass itself gained, where undoing the defect shows a gain. An atom's spin or share is that in its Voronoi cell.", "charges_tried": ["0", "−1"], "site": "5 of 6", "place_angstrom": [2.58, 4.24, 0.01], "the_host_cells_atoms_by_number_of_bonds_in_r2scan": {"La": {"7": 4, "8": 13, "9": 3}, "O": {"2": 2, "3": 37, "4": 31}, "Si": {"4": 20}}, "structure_before_relaxing_made_from_the_r2scan_host": {"lattice_angstrom": [[11.786, 0.058, 0.11], [0.051, 11.281, -0.24], [0.107, -0.241, 11.636]], "positions_angstrom": {"La1": [4.78, 4.21, 3.66], "La2": [4.64, 8.33, 8.77], "La3": [4.33, 10.48, 3.99], "La4": [0.31, 7.92, 4.21], "La5": [5.18, 3.74, 9.41], "La6": [7.48, 11.22, 8.01], "La7": [5.59, -0.11, 11.48], "La8": [0.71, 4.44, 2.29], "La9": [8.58, 6.7, 8.09], "La10": [9.68, 0.58, 11.57], "La11": [11.52, 8.8, 8.54], "La12": [2.45, 5.19, 6.98], "La13": [11.77, 4.0, 9.86], "La14": [10.41, 7.96, 0.88], "La15": [6.3, 6.34, 0.72], "La16": [2.99, 0.35, 8.51], "La17": [12.07, 11.17, 2.31], "La18": [8.87, 5.41, 3.88], "La19": [8.49, 3.2, 6.7], "La20": [7.99, 10.57, 2.6], "O21": [4.79, 10.36, 1.65], "O22": [6.49, 4.02, 1.76], "O23": [2.78, 7.4, 10.29], "O24": [6.23, 8.9, 3.96], "O25": [8.56, 5.87, 1.37], "O26": [8.06, 9.65, 6.59], "O27": [0.55, 6.13, 5.84], "O28": [2.44, 9.76, 0.33], "O29": [11.92, 0.78, 7.49], "O30": [6.97, 8.13, 9.32], "O31": [4.5, 5.45, 10.89], "O32": [4.48, 1.74, 5.13], "O33": [2.77, 1.44, 0.52], "O34": [9.53, 3.14, 4.54], "O35": [11.97, 8.89, 2.26], "O36": [10.41, 8.49, 6.34], "O37": [2.8, 3.29, 2.46], "O38": [3.59, 2.59, 7.53], "O39": [2.21, 9.66, 9.34], "O40": [0.2, 4.15, 7.41], "O41": [1.77, 1.69, 9.85], "O42": [11.02, 6.5, 8.27], "O43": [6.56, 6.21, 3.85], "O44": [0.2, 0.73, 0.2], "O45": [4.75, 5.94, 8.18], "O46": [3.5, 8.15, 1.96], "O47": [9.35, 1.18, 7.39], "O48": [9.44, 8.17, 9.94], "O49": [12.16, 8.43, 10.85], "O50": [7.64, 8.42, 0.37], "O51": [4.57, 5.13, 5.78], "O52": [6.71, 3.13, 4.75], "O53": [9.6, 1.11, 2.65], "O54": [2.24, 4.91, 9.64], "O55": [4.41, 5.82, 2.05], "O56": [9.76, 5.34, 6.28], "O57": [11.77, 2.39, 3.24], "O58": [9.77, 10.25, 0.97], "O59": [2.67, 7.62, 7.2], "O60": [8.24, 7.52, 5.2], "O61": [10.84, 5.45, 0.23], "O62": [4.05, 9.81, 6.74], "O63": [7.81, 10.37, 10.43], "O64": [10.66, 1.94, 9.59], "O65": [0.79, 3.28, 0.23], "O66": [5.9, 7.36, 6.23], "O67": [2.18, 6.11, 0.66], "O68": [10.77, 6.39, 3.15], "O69": [6.58, 1.52, 6.77], "O70": [6.47, 0.42, 4.32], "O71": [4.89, 1.89, 2.09], "O72": [7.13, 4.95, 10.31], "O73": [6.96, 5.07, 7.14], "O74": [2.68, 8.84, 4.7], "O75": [7.47, 2.58, 9.24], "O76": [2.68, 0.6, 3.01], "O77": [1.42, 9.88, 6.72], "O78": [2.5, 3.5, 5.28], "O79": [9.9, 3.74, 2.1], "O80": [10.26, 10.76, 8.91], "O81": [7.21, 1.38, 1.05], "O82": [5.1, -0.34, 9.29], "O83": [2.03, 6.26, 3.23], "O84": [5.51, 2.39, 11.3], "O85": [0.24, 10.82, 4.57], "O86": [9.04, 3.42, 11.34], "O87": [2.29, 0.83, 6.03], "O88": [9.29, 4.47, 8.9], "O89": [9.38, 9.58, 4.1], "O90": [4.91, 8.66, 11.22], "Si91": [6.12, 2.6, 1.15], "Si92": [6.63, 7.56, 4.73], "Si93": [2.94, 5.83, 10.77], "Si94": [0.93, 11.26, 5.9], "Si95": [3.02, 6.6, 2.03], "Si96": [10.56, 0.88, 8.4], "Si97": [10.17, 2.49, 3.23], "Si98": [5.58, 5.83, 6.78], "Si99": [6.15, 1.7, 5.23], "Si100": [3.16, 2.26, 5.98], "Si101": [2.76, 8.93, 6.3], "Si102": [3.22, 1.8, 2.07], "Si103": [3.91, 9.25, 0.87], "Si104": [1.92, 8.78, 10.65], "Si105": [1.44, 1.59, 11.42], "Si106": [9.08, 8.95, 5.56], "Si107": [8.24, 3.81, 9.94], "Si108": [8.0, 8.72, 10.49], "Si109": [11.24, 5.53, 6.93], "Si110": [9.53, 4.71, 0.82], "F111": [2.58, 4.24, 0.01]}}, "gap_in_hse06_ev": 5.53, "gap_in_r2scan_ev": 4.51, "levels": [{"charges": "0/−1", "above_valence_edge_in_hse06_ev": 1.21, "below_conduction_edge_in_hse06_ev": 4.32, "above_valence_edge_in_r2scan_ev": 0.73, "notes_on_hse06": ["Here a carrier lies mainly on the film's atoms beyond the defect's first neighbours at charge 0, in a trap that the film has anyway or that the defect made."]}], "states_in_hse06": [{"charge": "0", "unpaired_electrons": 1, "carriers": "some trapped elsewhere in the film", "lowest_of_the_charges_tried_at_fermi_levels": "below 1.21 eV", "formation_energy_in_hse06_ev": -2.49, "formation_energy_in_r2scan_ev": -2.75, "bonds_of_the_added_F": "La at 2.38, La at 2.42, La at 2.47 Å", "atoms_with_most_spin": [{"atom": "O58", "spin": 0.79, "from_the_added_atom_angstrom": 6.5, "bonds": "La at 2.40, La at 2.47, La at 2.52 Å"}, {"atom": "O35", "spin": 0.14, "from_the_added_atom_angstrom": 7.5, "bonds": "La at 2.35, La at 2.35, La at 2.36 Å"}], "unpaired_electrons_tried_in_either_method": [1], "starts": {"HSE06": 2, "r²SCAN": 20}, "largest_force_ev_per_angstrom": 0.028, "relaxed_positions_of_atoms_that_moved_over_0.15_angstrom": {"La4": [0.42, 7.73, 4.02], "La5": [5.2, 3.9, 9.4], "La6": [7.55, 10.72, 7.91], "La9": [8.46, 6.53, 8.31], "La11": [11.4, 8.76, 8.43], "La12": [2.43, 5.37, 6.91], "La13": [11.88, 3.82, 9.79], "La14": [10.34, 7.81, 0.77], "La15": [6.37, 6.09, 0.7], "La16": [3.21, 0.47, 8.61], "La17": [12.36, 11.29, 2.48], "La19": [8.35, 3.09, 6.76], "La20": [8.12, 10.6, 3.18], "O22": [6.78, 3.84, 2.37], "O23": [2.62, 7.46, 10.27], "O26": [8.82, 8.74, 7.34], "O27": [0.42, 5.99, 5.64], "O28": [2.26, 9.62, 0.53], "O29": [11.62, 1.07, 7.53], "O31": [4.55, 5.79, 10.77], "O32": [4.38, 1.59, 5.32], "O33": [2.62, 1.31, 0.61], "O34": [9.39, 2.99, 4.46], "O35": [11.37, 9.15, 2.4], "O36": [10.89, 8.67, 5.87], "O38": [3.64, 2.81, 7.6], "O39": [2.38, 9.83, 9.52], "O41": [1.58, 1.52, 9.86], "O42": [10.89, 6.55, 8.06], "O43": [6.76, 6.3, 3.82], "O44": [0.07, 0.66, 0.34], "O45": [4.66, 6.16, 8.02], "O46": [3.69, 8.03, 1.89], "O47": [9.07, 1.15, 7.76], "O48": [9.39, 8.03, 10.13], "O49": [12.08, 8.57, 10.79], "O50": [7.48, 8.28, 0.38], "O51": [4.55, 5.56, 5.6], "O52": [6.53, 3.08, 5.13], "O53": [9.68, 0.99, 2.6], "O55": [4.5, 5.65, 2.03], "O56": [9.67, 5.19, 6.22], "O58": [9.31, 9.94, 1.11], "O59": [2.21, 7.79, 7.15], "O60": [8.55, 7.82, 4.83], "O61": [10.87, 5.34, 0.09], "O62": [3.89, 9.84, 6.75], "O64": [10.54, 1.86, 9.85], "O66": [6.34, 7.38, 6.25], "O68": [10.9, 6.23, 2.95], "O69": [6.57, 1.07, 6.78], "O70": [6.31, 0.55, 4.16], "O71": [4.92, 1.95, 1.76], "O72": [7.4, 5.22, 10.14], "O73": [6.79, 4.98, 7.22], "O74": [2.43, 9.08, 4.72], "O75": [7.29, 2.75, 9.22], "O76": [2.83, 0.7, 3.1], "O77": [1.28, 10.19, 6.86], "O78": [2.68, 3.64, 5.28], "O81": [7.23, 1.53, 0.83], "O82": [5.33, -0.62, 9.2], "O84": [5.96, 3.48, 11.63], "O85": [0.19, 11.26, 4.64], "O87": [2.13, 1.13, 6.31], "O88": [9.41, 4.25, 8.86], "O89": [8.8, 10.35, 5.3], "O90": [4.76, 8.91, 11.16], "Si91": [6.3, 2.81, 1.24], "Si92": [6.87, 7.64, 4.69], "Si94": [0.77, 11.56, 6.05], "Si95": [3.16, 6.49, 1.96], "Si96": [10.42, 0.88, 8.59], "Si99": [6.04, 1.59, 5.37], "Si100": [3.16, 2.39, 6.11], "Si101": [2.49, 9.14, 6.34], "Si105": [1.32, 1.46, 11.45], "Si106": [9.33, 8.93, 5.82], "F111": [4.4, 1.96, -1.47]}}, {"charge": "−1", "unpaired_electrons": 0, "lowest_of_the_charges_tried_at_fermi_levels": "above 1.21 eV", "formation_energy_in_hse06_ev": -1.29, "formation_energy_in_r2scan_ev": -2.02, "correction_included_in_hse06_ev": 0.09, "bonds_of_the_added_F": "La at 2.37, La at 2.40, La at 2.47 Å", "unpaired_electrons_tried_in_either_method": [0], "starts": {"HSE06": 1, "r²SCAN": 10}, "largest_force_ev_per_angstrom": 0.041, "relaxed_positions_of_atoms_that_moved_over_0.15_angstrom": {"La4": [0.48, 7.66, 4.06], "La6": [7.53, 10.69, 7.92], "La9": [8.45, 6.52, 8.31], "La10": [9.58, 0.36, 11.73], "La11": [11.38, 8.75, 8.4], "La13": [11.83, 3.79, 9.85], "La15": [6.38, 6.04, 0.71], "La16": [3.18, 0.45, 8.61], "La17": [12.33, 11.22, 2.5], "La19": [8.34, 3.06, 6.78], "La20": [8.12, 10.58, 3.04], "O22": [6.78, 3.81, 2.37], "O23": [2.59, 7.44, 10.27], "O26": [8.82, 8.75, 7.31], "O27": [0.44, 5.93, 5.71], "O28": [2.26, 9.61, 0.5], "O29": [11.62, 1.01, 7.58], "O31": [4.53, 5.75, 10.77], "O32": [4.37, 1.57, 5.33], "O33": [2.65, 1.3, 0.59], "O34": [9.4, 3.0, 4.5], "O35": [11.65, 9.03, 2.4], "O36": [10.88, 8.63, 5.86], "O38": [3.63, 2.8, 7.59], "O39": [2.35, 9.8, 9.48], "O41": [1.56, 1.49, 9.88], "O42": [10.89, 6.53, 8.1], "O43": [6.73, 6.26, 3.85], "O44": [0.11, 0.6, 0.37], "O45": [4.65, 6.12, 8.03], "O46": [3.7, 7.99, 1.83], "O47": [9.07, 1.11, 7.76], "O48": [9.31, 8.01, 10.15], "O49": [12.05, 8.58, 10.77], "O50": [7.26, 8.2, 0.3], "O51": [4.52, 5.51, 5.61], "O52": [6.52, 3.06, 5.14], "O55": [4.5, 5.62, 2.02], "O56": [9.66, 5.17, 6.27], "O58": [9.3, 9.99, 1.13], "O59": [2.24, 7.76, 7.11], "O60": [8.52, 7.75, 4.85], "O62": [3.89, 9.83, 6.74], "O64": [10.51, 1.83, 9.89], "O66": [6.29, 7.37, 6.25], "O68": [10.91, 6.18, 3.04], "O69": [6.57, 1.06, 6.78], "O70": [6.3, 0.52, 4.16], "O71": [4.92, 1.92, 1.8], "O72": [7.36, 5.2, 10.12], "O73": [6.78, 4.96, 7.21], "O74": [2.45, 9.08, 4.7], "O75": [7.3, 2.73, 9.23], "O76": [2.81, 0.66, 3.09], "O77": [1.28, 10.16, 6.84], "O78": [2.66, 3.61, 5.28], "O80": [10.26, 10.66, 9.03], "O81": [7.23, 1.47, 0.87], "O82": [5.29, -0.61, 9.18], "O83": [2.19, 6.17, 3.16], "O84": [5.96, 3.4, 11.63], "O85": [0.15, 11.26, 4.66], "O87": [2.11, 1.12, 6.32], "O88": [9.4, 4.25, 8.89], "O89": [8.81, 10.31, 5.19], "O90": [4.72, 8.94, 11.1], "Si91": [6.3, 2.76, 1.26], "Si92": [6.84, 7.61, 4.69], "Si94": [0.75, 11.54, 6.07], "Si95": [3.16, 6.46, 1.94], "Si96": [10.4, 0.86, 8.63], "Si99": [6.03, 1.56, 5.37], "Si100": [3.15, 2.36, 6.11], "Si101": [2.5, 9.13, 6.32], "Si105": [1.32, 1.42, 11.46], "Si106": [9.32, 8.91, 5.78], "Si108": [7.82, 8.61, 10.54], "F111": [4.37, 1.96, -1.5]}}]}